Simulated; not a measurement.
{"formula": "Sr2CuCl6", "space_group": "P2_1/c", "property": "lattice thermal conductivity", "of": {"temperature_K": 600}, "method": {"name": "the phonons' Boltzmann equation with three-phonon, four-phonon and isotope scattering but none by spins, and wave-like tunnelling between branches, on forces from r²SCAN+rVV10", "program": "The DFT code, phono3py 4.13 and FourPhonon 1.3, with our own scripts for the force constants", "known_error": "In our tests near 300 K, some in PBEsol, crystals that were too anharmonic for this method or had imaginary modes came out at 0.3 to 4 times the measured value."}, "notes": ["The crystal is taken as perfectly ordered, and any mixing of its elements on one kind of site, as in a solid solution, would usually lower the conductivity, and greatly if their masses differ widely.", "The forces are those of the ferromagnetic state that was calculated, at 0 K. Heat that the spins carry is left out, and so is their scattering of phonons. That scattering would lower the lattice's part, above all where the spins are disordered. In our test at 300 K, MnF₂, MnO and MnTe, and NiO and Fe₂O₃ with a U, came out at 0.7 to 1.4 times their measured conductivities, but Cr₂O₃ at 3.4 times.", "An element's sites are numbered in the order in which the structure lists them.", "Wavevectors q are in the reciprocal axes of the conventional cell.", "The remaining notes are on the crystal's structure and ground state.", "Without a U, the gap in r²SCAN+rVV10 of a compound with moments on an open d shell can be several times too narrow.", "r²SCAN+rVV10 can choose the wrong magnetic order, or give one to a crystal that really has none."], "caution": "Some of these results are doubtful; see the notes after them.", "structure": {"cell": {"a": 6.254, "b": 7.757, "c": 10.873, "beta": 123.9}, "sites": [["Sr", "4e", 0.2878, 0.1157, 0.7396], ["Cu", "2a", 0, 0, 0], ["Cl", "4e", 0.1414, 0.0213, 0.243], ["Cl", "4e", 0.2244, 0.6812, 0.0552], ["Cl", "4e", 0.3631, 0.1532, 0.0473]], "relaxed_in": "r²SCAN+rVV10", "starting_structure": "a calculated one from the Alexandria database"}, "values": {"conductivity_W_per_m_K": null}, "ground_state": {"method": "r²SCAN+rVV10", "program": "dft", "energy_above_hull_meV_per_atom": 6, "magnetic_order": "ferromagnetic", "kind_of_order_is_decided_in_this_method": false}, "notes_on_the_results": {"notes": ["The conductivity isn't settled, since in displacements as large as thermal motion's at 600 K the cubic forces are 31.6% of the harmonic ones, and we trust force constants of the lattice at rest only up to 30%. The fitted force constants give no imaginary phonon.", "Its phonons' widths are on average 12.9% of their frequencies, where we trust this perturbation theory only up to 8%. Without four-phonon scattering, whose calculated rates are unsure once they are so high, the mean width would be 8.1%. The solution itself came to 0.61 W/(m K), as a mean over directions. That and the figures below may be far off, and count as no values. In our tests, crystals that were too anharmonic mostly came out at 0.4 to 0.9 times their measured conductivities, but CuI at 4 times. The force constants were fitted to the forces in 78 randomly displaced supercells, with Born charges found by perturbation theory with PBEsol+U, on the crystal as relaxed in that, with a U of 7 eV on Cu.", "By direction, the solution came to 0.61 W/(m K) along a, 0.57 along b and 0.64 along c, and its principal values are 0.57, 0.61 and 0.66. The lowest lies along b.", "The heat capacity is 1.68 MJ/(m³ K). In displacements as large as classical thermal motion's, the cubic forces are 32% of the harmonic ones. The strongest bonds set that figure, which says little of a loosely held atom. Over all the modes, most of which carry little heat, the phonons' widths are on average 12.9% of their frequencies, and would be 8.1% without four-phonon scattering. Four-phonon collisions make 25% of the scattering of those that carry the heat.", "Half of the heat is carried by phonons below 30 cm⁻¹, and nine tenths below 98, in a spectrum that reaches 308 and whose widest gap runs from 264 to 302. Half is carried by free paths of over 8.8 nm, in modes that hold 0.49% of the heat capacity. Half is carried by phonons that are faster than 2.0 km/s, and half by those that live longer than 3.7 ps. These medians follow whichever modes still carry the heat, so more scattering can raise them.", "By frequency, in steps of 20 cm⁻¹ from zero, the shares of the heat are 25, 46, 11, 5, 4, 3, 2 and 1%, with 4% above 160. By branch, counted from the lowest at each wavevector, the first 6 carry 30, 25, 23, 2, 2 and 1%, and the other 48 together 17%.", "These are the 8 modes with the largest shares of the heat on this mesh of 315 wavevectors, each with its number of equivalent wavevectors, its frequency, speed and lifetime, and their joint share: branch 3 at q = (1/9, 0, −1/5), ×2, 26 cm⁻¹, 3.7 km/s, 8.0 ps, 3.6%; branch 3 at q = (0, 1/7, 0), ×2, 22 cm⁻¹, 3.5 km/s, 8.6 ps, 3.3%; branch 1 at q = (1/9, 0, 0), ×2, 14 cm⁻¹, 2.2 km/s, 18 ps, 3.2%; branch 3 at q = (0, 0, 1/5), ×2, 30 cm⁻¹, 4.0 km/s, 4.8 ps, 2.7%; branch 3 at q = (1/9, 1/7, −1/5), ×4, 36 cm⁻¹, 3.5 km/s, 3.7 ps, 2.7%; branch 2 at q = (1/9, 0, −1/5), ×2, 16 cm⁻¹, 2.2 km/s, 16 ps, 2.6%; branch 3 at q = (1/9, 0, 0), ×2, 28 cm⁻¹, 4.0 km/s, 4.4 ps, 2.4%; branch 1 at q = (0, 1/7, 0), ×2, 14 cm⁻¹, 2.2 km/s, 15 ps, 2.4%. The modes nearest Γ also stand for the longer waves that the mesh misses, so their shares, and those of the lowest frequencies, depend on the mesh. The four-phonon rates are sampled at random, so the lifetime and share of a mode that is scattered mostly that way can be far off.", "It would be 20% higher without four-phonon scattering, the same with one isotope of each element, and the same by relaxation times. Tunnelling between modes gives 47% of it, or 0.29 W/(m K), which is left out of the shares of the heat above. Our own correction for the longest sound waves, which phono3py's mesh samples poorly, gives 10% of the conductivity. In grains of 100 nm, whose walls scatter every phonon, it is 0.57 W/(m K), or 93% as much. That includes 0.29 W/(m K) of tunnelling, which was calculated again with the walls' scattering added to the modes' widths. Of the heat in those grains, tunnelling aside, half is carried below 31 cm⁻¹ and nine tenths below 107, and the lowest three branches carry 75%. With tunnelling, the conductivity within such a grain is 0.56 W/(m K) along a, 0.54 along b and 0.59 along c. Tunnelling isn't calculated again for the mean values without four-phonon scattering and with one isotope of each element, but is held at 0.29 W/(m K).", "By the fitted force constants, the lowest optical mode at Γ is 52 cm⁻¹, with 46% of its kinetic energy on Cu, 34% on Sr and 20% on Cl; and the lowest mode of the waves that double the cell, at q = (1/2, 1/2, 0), is 39 cm⁻¹, with 49% of its kinetic energy on Sr, 40% on Cl (18% on Cl1 and 11% on Cl3) and 11% on Cu. Under 40 cm⁻¹ the fit can be off by tens of cm⁻¹, and can hide a weak instability. A mode can be low because its atoms are heavy, so these shares needn't show which atom is held most loosely.", "At 600 K its phonons are strongly damped. Heat then also shifts their frequencies, which is left out, and can change the value by a third or more.", "A separate calculation of its harmonic spectrum, by frozen waves, found no imaginary mode at its own wavevectors.", "The remaining notes are on the crystal's structure and ground state.", "The magnetic order is undecided, since the lowest states are too close to rank with confidence."]}, "run_times": {"this_property": ["Drawing of randomly displaced supercells: 1 s on 4 vCPUs (AMD EPYC).", "r²SCAN+rVV10 single point, 82 runs (spin-polarised): from 23 s (54 atoms, 6 k-points) to 2.2 min (90 atoms, 2×2×2 k-mesh) on 16 vCPUs, summing to 67 min.", "PBEsol+U single point, 4 runs (18 atoms, spin-polarised): from 13 s (12 k-points, light settings) to 26 s (24 k-points) on 4 vCPUs (Intel Xeon), summing to 78 s.", "PBEsol+U single point, 2 runs (18 atoms, 96 k-points, spin-polarised): 15 to 19 s each on 16 vCPUs (Intel Xeon).", "PBEsol+U search for the lowest filling of the orbitals, 2 runs (18 atoms, 8 k-points, spin-polarised, light settings): 17 to 28 s each on 4 vCPUs (Intel Xeon).", "PBEsol+U relaxation (18 atoms, 54 k-points, spin-polarised, 4 steps): 13 s on 16 vCPUs (AMD EPYC).", "PBEsol+U single point with band energies, 2 runs (18 atoms, 96 k-points, spin-polarised): 16 s (bands at 40 k-points) and 47 s (bands at 121 k-points) on 16 vCPUs (Intel Xeon).", "PBEsol+U DFPT permittivity and Born charges with their ground state (18 atoms, 48 k-points, further k-points of its own for the field's response, spin-polarised): 79 s on 16 vCPUs (Intel Xeon).", "phono3py and FourPhonon, phonon Boltzmann transport with three-phonon scattering and randomly sampled four-phonon processes, after a fit of force constants to given forces (18 atoms, 315 three-phonon q-points): 5.2 min on 16 vCPUs (AMD EPYC).", "Together these used 20 vCPU-hours."]}}